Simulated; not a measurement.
{"formula": "CsBa2UO5", "space_group": "Immm", "property": "relaxed structure and formation energy", "method": {"name": "r²SCAN+U (U = 1 eV on uranium)", "program": "dft", "known_error": "On oxides and halides of Ce and uranium in our tests, it missed measured formation enthalpies by 0.04 eV per atom on average."}, "notes": ["A learned potential took the relaxation's first steps, and DFT finished it. No distortion of lower symmetry was looked for, except any that an order of spins or orbitals brings, so the crystal may be unstable against one.", "The values with spin–orbit coupling rest on a further run, with no atom moved and the spins started along c. All the others leave it out.", "The hull is built from a list of measured and predicted phases of these elements, in the same method. Most of those were relaxed by a learned potential and then loosely by DFT, which in a few left the potential's cell as it was.", "The energies of the metals with a U, and of O₂, F₂ and Cl₂, each have a shift that is fitted to measured formation enthalpies.", "A label such as O1 counts that element's sites, in the structure's order.", "The formation energy is relative to bcc Cs, bcc Ba, uranium's fitted energy and O₂'s fitted energy.", "Our list of phases has no other structure of this formula, so none was compared.", "The moments on uranium are the spins alone, without the orbital moment, which opposes the spin and is usually as large or larger. The real moments on uranium, and their order, may be quite different, or they may vanish.", "Uranium has no stable isotope, so this crystal is radioactive.", "Its gap is called direct or indirect in the zone of the magnetic cell, which is twice as large as the crystal's primitive cell and folds its bands.", "The formation energy isn't corrected for spin–orbit coupling.", "In our tests on UO₂, CeO₂ and CeF₃, the gap in r²SCAN+U was about 1 to 3 eV too narrow (against the measured gaps in Chen and Kaltsoyannis, J. Phys. Chem. C 126, 11426, 2022; Lukens et al., Chemical Science, 2023; and Itoh et al., Journal of Luminescence, 2009).", "With spin–orbit coupling a gap in r²SCAN+U is usually too narrow, so it needn't be nearer the real one than the gap without.", "r²SCAN+U can choose the wrong magnetic order, or give one to a crystal that really has none."], "caution": "Some of these results are doubtful; see the notes after them.", "values": {"formation_energy_eV_per_atom": -3.094, "energy_above_hull_meV_per_atom": 0, "band_gap_eV": 2.28, "gap_is_direct": false, "least_direct_gap_eV": 2.33, "density_g_per_cm3": 6.6, "volume_Å3_per_atom": 20.3, "magnetic_order": "antiferromagnetic", "kind_of_order_is_decided_in_this_method": true, "net_moment_μB_per_formula_unit": 0.0, "band_gap_with_spin_orbit_eV": 2.08, "dimensions_of_bonding": 3, "is_polar": false, "nearest_neighbours_Å": {"U–O": 2.15, "Ba–O": 2.61, "Cs–O": 3.36}, "neighbours": {"Cs": "10 O at 3.36 Å", "Ba": "7 O (2 at 2.61, 1 at 2.78 and 4 at 2.88 Å)", "U": "6 O (4 at 2.15 and 2 at 2.22 Å) [UO₆ octahedron, angles 83 to 97°]", "O1": "2 U at 2.22 Å (180° apart), 2 Ba at 2.78 Å and 2 Cs at 3.36 Å", "O2": "1 U at 2.15 Å, 3 Ba (1 at 2.61 and 2 at 2.88 Å) and 2 Cs at 3.36 Å"}, "shortest_distances_of_other_pairs_Å": {"Ba–U": 3.55}, "lowest_mixture_of_other_formulas": [{"formula": "Cs2BaU2O7", "space_group": "I4/mmm", "share_of_atoms": 0.667, "formation_energy_eV_per_atom": -3.164, "structure_is_from": "Alexandria"}, {"formula": "BaO", "space_group": "Fm-3m", "share_of_atoms": 0.333, "formation_energy_eV_per_atom": -2.833, "structure_is_from": "the Materials Project"}], "energy_above_that_mixture_meV_per_atom": -41}, "structure": {"cell": {"a": 4.435, "b": 6.722, "c": 12.256}, "sites": [["Cs", "2a", 0, 0, 0], ["Ba", "4j", 0.5, 0, 0.2735], ["U", "2c", 0.5, 0.5, 0], ["O", "2d", 0.5, 0, 0.5], ["O", "8l", 0, 0.2115, 0.3689]], "relaxed_in": "r²SCAN+U (U = 1 eV on uranium)", "before_relaxation": {"source": "a calculated one from the Alexandria database", "space_group": "Immm", "cell": {"a": 4.466, "b": 6.792, "c": 12.372}, "sites": [["Cs", "2a", 0, 0, 0], ["Ba", "4j", 0.5, 0, 0.2749], ["U", "2c", 0.5, 0.5, 0], ["O", "2d", 0.5, 0, 0.5], ["O", "8l", 0, 0.2103, 0.3698]]}}, "notes_on_the_results": {"notes": ["One compound that might be among its lowest competing phases, Ba₁₇U₁₁O₄₂ (from the Materials Project, space group P-1, with 70 atoms in its primitive cell), went uncalculated, so the energy above the hull may be too low.", "Through its 7 O, Ba shares faces with 2 U, edges with 6 Ba, and corners with 1 Ba and 2 U. Through its 6 O, U shares faces with 4 Ba, and corners with 4 Ba and 2 U (U–O–U 180°). That count leaves out Cs.", "The relaxed crystal is itself among the listed phases, one from Alexandria.", "Occupations of the f shells' natural orbitals, out of 1 for each spin, with U = 1 eV on uranium: U, majority 0.99, 0.27, 0.24, 0.19, 0.09, 0.08, 0.07 and minority 0.21, 0.18, 0.14, 0.09, 0.08, 0.07, 0.00. These 5f orbitals are found without spin–orbit coupling, which would mix them, so the real states are combinations of them.", "The electrons with a U may settle in several states, and this is the lowest that a search found in this cell."]}, "run_times": {"relaxation_and_ground_state": ["The learned potential PET-OMat, first guess at the structure, which DFT may not use (9 atoms): 7 s on 4 vCPUs (AMD EPYC).", "r²SCAN+U single point, 14 runs: from 9 s (9 atoms, 48 k-points, light settings) to 42 s (18 atoms, 24 k-points, spin-polarised, light settings) on 4 vCPUs, summing to 4.1 min.", "r²SCAN+U single point (18 atoms, 96 k-points, spin-polarised): 18 s on 16 vCPUs (AMD EPYC).", "r²SCAN+U search for the lowest filling of the orbitals, 2 runs (spin-polarised, light settings): 8 s (18 atoms, 8 k-points) and 40 s (9 atoms, 16 k-points) on 4 vCPUs (AMD EPYC).", "r²SCAN+U relaxation (9 atoms, 48 k-points, spin-polarised, 6 steps): 51 s on 4 vCPUs (AMD EPYC).", "r²SCAN+U single point with band energies, 3 runs (18 atoms, spin-polarised): from 13 s (3×3×3 k-mesh, bands at 12 k-points) to 30 s (96 k-points, bands at 76 k-points) on 16 vCPUs (AMD EPYC), summing to 63 s.", "r²SCAN+U+SOC single point with band energies, 2 runs (18 atoms, 3×3×3 k-mesh): 2.4 min (bands at 12 k-points) and 8.3 min (with a search for the band edges over many further k-points) on 16 vCPUs.", "Together these used 3.6 vCPU-hours."]}}